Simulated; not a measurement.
{"formula": "Sr(O2)Br2", "space_group": "C2/m", "property": "magnetic ground state among collinear orders", "method": {"name": "r²SCAN+rVV10", "program": "dft", "known_error": "On insulators without a U in our tests, it told rightly whether a magnet has a net moment or is an antiferromagnet in 124 of 135, missed measured ordered moments by 0.4 μB on average, and gave an order to 9 of 22 that really have none. Its competing phases and elements may have used any of our builds. Put on one zero, their energies agreed within 0.13 meV per atom in nine of ten, but about one magnetic run in fifty ended in another state."}, "notes": ["The moments are spins alone, and a site's is that within a sphere whose radius is about 0.4 of its atom's shortest bond.", "Where the moments lie on non-metals, the gap in r²SCAN+rVV10 can be far narrower than a hybrid functional's."], "caution": "Some of these results are doubtful; see the notes after them.", "structure": {"cell": {"a": 7.833, "b": 4.558, "c": 8.476, "beta": 98.61}, "sites": [["Sr", "2a", 0, 0, 0], ["Br", "4i", 0.3641, 0, 0.1862], ["O", "4i", 0.0687, 0, 0.476]], "relaxed_in": "r²SCAN+rVV10", "starting_structure": "a calculated one from the Alexandria database"}, "values": {"magnetic_order": "antiferromagnetic", "kind_of_order_is_decided_in_this_method": true, "net_moment_μB_per_formula_unit": 0.0, "site_moments_μB": {"O": [0.57, -0.57]}, "list_of_orders": [{"order": "the ground state's order (spins opposed in all of the O–O pairs at 3.62 Å, none at 6.71 Å and all at 7.98 Å)", "energy_meV_per_magnetic_atom": -0.7}, {"order": "spins opposed in all of the O–O pairs at 3.62 Å, none at 6.71 Å and none at 7.98 Å", "energy_meV_per_magnetic_atom": -0.7}, {"order": "spins opposed in half of the O–O pairs at 3.62 Å, all at 6.71 Å and all at 7.98 Å", "energy_meV_per_magnetic_atom": -0.4}, {"order": "spins opposed in half of the O–O pairs at 3.62 Å, all at 6.71 Å and none at 7.98 Å", "energy_meV_per_magnetic_atom": -0.4}, {"order": "parallel spins", "energy_meV_per_magnetic_atom": 0}]}, "ground_state": {"method": "r²SCAN+rVV10", "program": "dft", "energy_above_hull_meV_per_atom": 49}, "notes_on_the_results": {"notes": ["By their coarse meshes of k-points, the list's energies can be several meV off.", "The lowest orders that were compared lie within 1 meV per magnetic atom of each other, so in this method the crystal would order only below about 10 K, if at all, unless other pairs of spins couple more strongly.", "Spins are parallel out to 1.21 Å, and opposed in all of the O–O pairs at 3.62 Å and in all at 4.53 Å.", "This is the lowest state found from 12 collinear starts. The list's distances and energies, per O, are from rougher runs with fewer k-points, on the structure relaxed from parallel spins. With the full k-points, and relaxed only where that promised a gain, this state lies 0.7 meV per O below parallel spins. Relaxing this order promised next to no gain, so its structure is the one to which the parallel start relaxed. The list leaves out further states, from −0.4 up."]}}